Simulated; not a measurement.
{"material": "amorphous Al₇₃La₁₇Hf₁₀ oxynitride with 29% N", "family": "amorphous high-κ oxides", "design": {"base": "Al", "second": "Hf", "second_percent": 10, "third": "La", "third_percent": 17, "fourth": null, "fourth_percent": 0, "nitrogen": 29}, "nominal_atomic_percent": {"Al": 31.01, "Hf": 4.25, "La": 7.22, "N": 16.68, "O": 40.83}, "method": "One cell of this glass, which learned potentials quenched from the melt and DFT then relaxed. One cell's values scatter about the glass's. Springs kept the hot anions from pairing. So fast a quench leaves more disorder than a real glass has, and the composition may really crystallise or unmix. VASP then calculated the cells in r²SCAN+rVV10 at one k-point, without spin. A cell counts as relaxed if no force is over 0.15 eV/Å. A learned potential proposes how the ions follow a strain or a field, and directions in which it slides are pinned. That can leave one cell's modulus a fifth too high. The moduli are Voigt's averages, an upper bound. Neighbours are counted within 1.32 times the cation's usual distance to its three nearest anions, and their means are over the cations. The mean bond length averages each kind of bond's median. The formation energy is from the elements' crystals and molecules, whose runs had their own cutoff and k-meshes, with no correction. The electrons' responses are plain r²SCAN's. The spectrum is of independent electrons on a finer mesh, with the empty bands raised by HSE06's shift. Tauc's line is fitted where α is 30,000 to 200,000 per cm, and no gap is given where it ends well below the cells' lowest transitions. The index is at 633 nm, from ε∞ in a finite field, with that spectrum's dispersion.", "check_against_measurements": {"summary": "Against measurements on dense films and bulk glasses of oxides and oxynitrides, this method's mean error, and its root-mean-square error in a change, were: density 1% low and 5% (45 cases); Young's modulus 18% low and 21% (29 cases); index 1% high and 3% (34 cases); dielectric constant κ 3% low and 37% (76 cases); Tauc gap 13% low and 23% (31 cases, and 1 with no value). Over amorphous materials of all sorts, they were 1% high and 2% for 50 bond lengths, and 1% high and 13% for 53 coordination numbers. No formation energy or thermal conductivity was compared.", "properties": {"density": {"bar": "met", "least_change_taken_as_resolved": "12%"}, "Young's modulus": {"bar": "missed, with an error in a change of 21% (23% among films), against a bar of 11% and 64% for predicting no change", "least_change_taken_as_resolved": "26%"}, "refractive index": {"bar": "missed, with an error in a change of 4.1% among films, against a bar of 3.5% and 19% for predicting no change", "least_change_taken_as_resolved": "7%"}, "dielectric constant κ": {"bar": "missed, with an error in a change of 37% (45% among films), against a bar of 15% and 90% for predicting no change", "least_change_taken_as_resolved": "57%"}, "Tauc gap": {"bar": "missed, with an error in a change of 23%, against a bar of 9% and 39% for predicting no change", "least_change_taken_as_resolved": "26%"}, "mean bond length": {"bar": "missed, with an error in a change of 2.7% among films, against a bar of 2% and 22% for predicting no change", "least_change_taken_as_resolved": "4%"}, "mean coordination number": {"bar": "missed, with an error in a change of 13% (15% among films), against a bar of 10% and 69% for predicting no change", "least_change_taken_as_resolved": "17%"}}}, "atoms_in_the_cell": {"Al": 30, "Hf": 5, "La": 7, "N": 17, "O": 40}, "density_g_per_cm3": 4.808, "youngs_modulus_gpa": 158.255, "mean_coordination": 5.0, "mean_bond_length_angstrom": 2.056, "formation_energy_ev_per_atom": -2.755, "bulk_modulus_gpa": 127.605, "shear_modulus_gpa": 61.183, "failures": [], "structure_from_the_learned_potential": {"cubic_cell_side_angstrom": 10.715, "positions_angstrom": {"Al": [[6.472, 8.624, 7.965], [0.215, 2.071, 4.076], [5.977, 4.206, 1.008], [3.145, 2.184, 4.206], [6.544, 8.783, 4.667], [6.16, 6.525, 2.759], [7.386, 1.498, 0.855], [8.34, 5.849, 0.516], [4.777, 2.872, 6.901], [2.248, 0.558, 2.022], [4.011, 7.716, 9.177], [6.321, 3.154, 9.552], [8.753, 6.338, 7.169], [5.089, 0.316, 2.806], [6.247, 5.648, 8.97], [0.109, 1.585, 8.237], [1.51, 7.39, 4.127], [3.77, 8.466, 1.461], [3.165, 8.553, 6.804], [3.549, 3.119, 1.421], [9.444, 8.23, 9.22], [1.777, 3.809, 6.211], [2.536, 0.804, 7.645], [0.94, 6.695, 7.768], [10.488, 5.158, 5.102], [1.411, 4.375, 2.866], [4.069, 8.098, 4.105], [10.236, 4.528, 9.414], [0.915, 10.062, 10.144], [8.48, 0.552, 8.97]], "Hf": [[8.269, 0.574, 3.411], [6.185, 3.075, 3.642], [9.132, 7.241, 3.744], [5.322, 0.177, 5.91], [10.709, 1.843, 0.757]], "La": [[4.627, 0.474, 10.15], [7.326, 8.865, 0.953], [4.804, 5.926, 6.223], [1.212, 6.566, 0.717], [8.065, 3.135, 6.455], [2.748, 3.796, 9.359], [9.852, 9.742, 6.178]], "N": [[2.455, 4.636, 1.387], [4.32, 2.147, 2.848], [0.499, 5.896, 3.503], [10.03, 7.586, 7.623], [6.79, 9.509, 6.372], [7.023, 4.836, 10.39], [6.248, 0.176, 1.411], [8.851, 5.964, 5.357], [4.801, 3.178, 0.015], [0.127, 2.849, 9.675], [4.867, 9.729, 4.153], [5.691, 7.144, 4.393], [8.999, 0.996, 1.562], [8.112, 9.136, 3.71], [2.86, 7.541, 5.356], [7.196, 1.583, 9.734], [7.933, 6.588, 2.163]], "O": [[0.078, 8.372, 4.416], [1.515, 2.477, 7.408], [3.397, 4.175, 6.953], [1.792, 1.126, 3.687], [10.21, 0.382, 9.65], [2.34, 7.742, 8.135], [8.087, 2.665, 4.199], [3.569, 10.252, 6.894], [5.72, 3.857, 5.424], [8.163, 9.503, 8.831], [3.642, 10.24, 1.713], [2.289, 3.729, 4.401], [6.295, 1.018, 4.108], [0.85, 0.141, 7.257], [9.935, 5.204, 0.313], [4.552, 6.039, 9.167], [9.173, 1.316, 7.511], [2.343, 1.909, 0.865], [9.918, 0.722, 4.507], [3.079, 8.009, 10.678], [10.695, 3.37, 5.318], [2.342, 0.027, 9.354], [0.887, 10.639, 1.13], [0.265, 2.974, 2.533], [5.992, 4.049, 8.038], [2.752, 7.841, 2.778], [6.198, 1.711, 6.863], [1.019, 5.562, 9.148], [3.823, 1.8, 5.73], [7.028, 2.993, 1.738], [0.165, 8.493, 10.204], [9.102, 4.809, 8.06], [3.935, 1.899, 8.317], [5.346, 7.751, 1.703], [0.976, 5.443, 6.432], [4.742, 7.986, 7.438], [7.056, 6.792, 7.814], [5.516, 8.898, 9.548], [8.371, 7.297, 10.219], [5.531, 4.885, 2.557]]}}, "structure_relaxed_by_dft": {"cubic_cell_side_angstrom": 10.706, "positions_angstrom": {"Al": [[6.465, 8.621, 7.959], [0.205, 2.068, 4.077], [5.953, 4.194, 1.01], [3.145, 2.181, 4.199], [6.542, 8.777, 4.665], [6.151, 6.522, 2.754], [7.402, 1.497, 0.852], [8.327, 5.822, 0.519], [4.793, 2.882, 6.885], [2.227, 0.523, 2.036], [3.996, 7.723, 9.165], [6.312, 3.149, 9.544], [8.736, 6.33, 7.173], [5.087, 0.313, 2.809], [6.228, 5.648, 8.972], [0.123, 1.562, 8.221], [1.506, 7.388, 4.116], [3.767, 8.459, 1.454], [3.158, 8.562, 6.79], [3.524, 3.107, 1.422], [9.435, 8.218, 9.211], [1.77, 3.802, 6.2], [2.544, 0.802, 7.635], [0.939, 6.698, 7.764], [10.478, 5.159, 5.11], [1.393, 4.37, 2.865], [4.065, 8.094, 4.102], [10.235, 4.519, 9.407], [0.919, 10.043, 10.137], [8.478, 0.548, 8.968]], "Hf": [[8.251, 0.574, 3.394], [6.183, 3.086, 3.638], [9.123, 7.221, 3.742], [5.333, 0.187, 5.892], [0.033, 1.851, 0.744]], "La": [[4.614, 0.491, 10.16], [7.331, 8.858, 0.946], [4.802, 5.931, 6.22], [1.2, 6.557, 0.731], [8.07, 3.131, 6.457], [2.763, 3.807, 9.326], [9.816, 9.731, 6.163]], "N": [[2.435, 4.621, 1.38], [4.322, 2.141, 2.837], [0.484, 5.897, 3.503], [10.016, 7.58, 7.61], [6.814, 9.504, 6.369], [7.0, 4.822, 10.386], [6.271, 0.175, 1.431], [8.832, 5.963, 5.36], [4.778, 3.154, 0.017], [0.147, 2.841, 9.646], [4.868, 9.723, 4.151], [5.682, 7.145, 4.387], [9.015, 1.015, 1.561], [8.11, 9.129, 3.712], [2.853, 7.542, 5.348], [7.197, 1.587, 9.729], [7.926, 6.571, 2.163]], "O": [[0.07, 8.372, 4.383], [1.527, 2.458, 7.388], [3.397, 4.169, 6.935], [1.788, 1.124, 3.689], [10.215, 0.383, 9.637], [2.337, 7.748, 8.122], [8.081, 2.671, 4.197], [3.583, 10.254, 6.885], [5.717, 3.865, 5.425], [8.159, 9.491, 8.85], [3.647, 10.234, 1.716], [2.287, 3.725, 4.393], [6.293, 1.025, 4.099], [0.858, 0.118, 7.24], [9.919, 5.164, 0.32], [4.532, 6.04, 9.159], [9.17, 1.308, 7.503], [2.316, 1.892, 0.895], [9.895, 0.726, 4.501], [3.061, 8.023, 10.66], [10.69, 3.37, 5.324], [2.333, 0.067, 9.354], [0.878, 10.595, 1.135], [0.258, 2.973, 2.544], [5.969, 4.048, 8.034], [2.744, 7.836, 2.769], [6.22, 1.718, 6.849], [1.015, 5.57, 9.149], [3.846, 1.803, 5.713], [7.004, 2.978, 1.736], [0.161, 8.475, 10.199], [9.096, 4.804, 8.058], [3.956, 1.898, 8.295], [5.34, 7.741, 1.689], [0.981, 5.44, 6.432], [4.734, 8.002, 7.437], [7.04, 6.786, 7.811], [5.512, 8.903, 9.547], [8.374, 7.269, 10.21], [5.519, 4.882, 2.56]]}}, "run_times": ["melt and quench on the learned potential PET-MAD-S 1.6 (with VASP's single points, to correct its pressure), 6 runs (99 to 104 atoms): 6,847 to 7,886 s each on 4 vCPUs (AMD EPYC).", "r²SCAN+rVV10 relaxation in VASP, 6 runs (99 to 104 atoms): 248 to 742 s each on 16 vCPUs (AMD EPYC, Intel Xeon).", "r²SCAN response to a field in VASP, 4 runs (101 to 104 atoms): 1,493 to 2,293 s each on 16 vCPUs (AMD EPYC).", "r²SCAN+rVV10 force constants in VASP, 4 runs (101 to 104 atoms): 491 to 892 s each on 16 vCPUs (AMD EPYC, Intel Xeon).", "r²SCAN+rVV10 elastic constants in VASP, 6 runs (99 to 104 atoms): 1,056 to 2,303 s each on 16 vCPUs (AMD EPYC, Intel Xeon).", "HSE06 levels in VASP, 4 runs (101 to 104 atoms): 118 to 301 s each on 16 vCPUs (AMD EPYC, Intel Xeon).", "r²SCAN optical spectrum in VASP, 4 runs (101 to 104 atoms): 416 to 741 s each on 16 vCPUs (AMD EPYC, Intel Xeon)."]}